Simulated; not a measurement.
{"formula": "K2ThF6", "space_group": "P-62m", "property": "Seebeck coefficient against doping and temperature", "of": {"carriers": "holes"}, "method": {"name": "Boltzmann equation at a constant relaxation time, on HSE06's bands with spin–orbit coupling", "program": "The DFT code and BoltzTraP2 26.3.1", "known_error": "In our only tests with gaps over 1 eV in r²SCAN, on three oxides and TiCoSb, whose gaps reach 2.2 eV, it fell short of all 14 measured coefficients, typically by a third. Our tests had bands that were fitted to HSE06's levels at fewer k-points."}, "notes": ["Each mass is that of one parabolic band with as many holes and the same conductivity or Seebeck coefficient.", "The values without an axis are for grains of all orientations side by side.", "While one sign of carrier conducts, the coefficient depends on how the relaxation time changes with energy, and not on its length. The second set of values has scattering in proportion to the density of states, which in doped crystals missed measurements by more, nearly always falling short, and sometimes had the wrong sign.", "Doping only moves the Fermi level in the static crystal's bands, which is crude at 10²¹ per cm³. Phonon drag and polarons are left out, and whether the crystal can be so doped or so heated isn't calculated.", "The remaining notes are on the crystal's structure and ground state.", "The gap of a halide in r²SCAN is typically 25 to 35% too narrow, by our tests."], "caution": "Some of these results are doubtful; see the notes after them.", "structure": {"cell": {"a": 6.56, "c": 3.819}, "sites": [["K", "2c", "1/3", "2/3", 0], ["Th", "1b", 0, 0, 0.5], ["F", "3f", 0.2298, 0, 0], ["F", "3g", 0.6506, 0, 0.5]], "relaxed_in": "r²SCAN", "starting_structure": "a calculated one from the Materials Project"}, "values": {"net_doping_per_cm3": [1e+18, 1e+19, 1e+20, 1e+21], "seebeck_coefficient_microvolt_per_K": {"300 K": [772, 574, 376, 176], "600 K": [824, 626, 427, 229], "900 K": [867, 668, 470, 272]}, "seebeck_coefficient_with_scattering_by_density_of_states_microvolt_per_K": {"300 K": [757, 558, 360, 162], "600 K": [804, 606, 407, 207], "900 K": [841, 643, 444, 246]}, "seebeck_coefficient_by_axis_microvolt_per_K": {"a": {"300 K": [768, 569, 370, 169], "600 K": [810, 612, 413, 213], "900 K": [840, 642, 443, 244]}, "c": {"300 K": [781, 582, 384, 186], "600 K": [843, 645, 447, 249], "900 K": [896, 698, 499, 303]}}, "conductivity_over_relaxation_time_1e18_per_ohm_m_s": {"300 K": [0.0032, 0.032, 0.32, 3.0], "600 K": [0.0021, 0.021, 0.21, 2.0], "900 K": [0.0015, 0.015, 0.15, 1.4]}, "conductivity_over_relaxation_time_by_axis_1e18_per_ohm_m_s": {"a": {"300 K": [0.003, 0.03, 0.29, 2.7], "600 K": [0.0018, 0.018, 0.18, 1.7], "900 K": [0.0012, 0.012, 0.12, 1.1]}, "c": {"300 K": [0.0037, 0.037, 0.36, 3.5], "600 K": [0.0027, 0.027, 0.27, 2.5], "900 K": [0.0021, 0.021, 0.21, 2.0]}}, "fermi_level_below_the_valence_band_top_eV": {"300 K": [-0.18, -0.12, -0.06, 0.01], "600 K": [-0.41, -0.29, -0.17, -0.05], "900 K": [-0.66, -0.48, -0.3, -0.12]}, "conductivity_mass_in_electron_masses": {"300 K": [8.8, 8.8, 8.9, 9.5], "600 K": [13, 13, 14, 14], "900 K": [19, 19, 19, 20]}, "seebeck_mass_in_electron_masses": {"300 K": [8.7, 8.7, 8.6, 7.8], "600 K": [6.5, 6.5, 6.4, 6.1], "900 K": [6.0, 6.0, 6.0, 5.9]}, "highest_power_factor_over_relaxation_time_1e10_W_per_m_K2_s": {"300 K": 9.2, "600 K": 10, "900 K": 10}, "doping_at_that_power_factor_per_cm3": {"300 K": 9e+20, "600 K": 1e+21, "900 K": 1e+21}, "seebeck_coefficient_at_that_power_factor_microvolt_per_K": {"300 K": 189, "600 K": 229, "900 K": 272}, "gap_of_these_bands_eV": 8.8}, "ground_state": {"method": "r²SCAN", "program": "dft", "energy_above_hull_meV_per_atom": 0, "magnetic_order": "none"}, "notes_on_the_results": {"notes": ["The holes are so heavy that they may hop rather than move in bands, which the calculation assumes.", "HSE06's levels were calculated at every k-point. A rough fit to them, from r²SCAN's bands, served only to choose the first of those k-points.", "The bands have a gap of 8.80 eV, against a gap of 7.17 eV in r²SCAN with spin–orbit coupling. HSE06 places f bands only roughly, so these results would be unreliable if the narrow f bands of Th lay near a band edge, which this calculation doesn't tell.", "Within 0.3 eV of their top, the valence bands have maxima at H (2 valleys, in one spin–orbit branch), at H (one valley, in one spin–orbit branch, 0.01 eV lower), at Γ (one valley, 0.10 eV lower), at Γ (one valley, 0.12 eV lower) and further off at other points. Valleys with a barrier of under 15 meV between them count as one. Where the coupling parts the spins, a valley that is named for a point may lie beside it. Where two bands cross, the interpolation can make the crossing look like a valley.", "The sums count the calculated bands' states within 1.2 eV of the band edges, with BoltzTraP2's limit on the Fermi function's argument (fd._FD_XMAX) set to 60. For the second set, our script finds the mean squared velocity at each energy in bins of 0.005 meV, on up to eight randomly shifted k-meshes.", "BoltzTraP2 interpolated the bands from 52 k-points that symmetry leaves distinct, and misses further points near the edges by about 1 meV. As a check, the sums were repeated with those further points in the interpolation, with other random shifts. That changes the given tables of Seebeck coefficients and conductivities by 6% or less, with a coefficient's size taken as at least 86 μV/K and at most 500.", "The highest power factor is sought among the dopings of 10¹⁷ to 10²¹ per cm³ that give the coefficient the carriers' own sign, and leave the Fermi level within 0.5 eV of the gap. At 600 and 900 K it is still rising at one of those limits.", "The remaining notes are on the crystal's structure and ground state.", "Learned potentials relaxed some other structures of this formula and put them higher, and DFT didn't calculate them, so one may still be lower."]}, "run_times": {"this_property": ["r²SCAN+SOC single point with band energies, 2 runs (9 atoms, 96 k-points): 12 s (bands at 42 k-points) and 21 s (bands at 50 k-points) on 16 vCPUs (Intel Xeon).", "r²SCAN+SOC single point with band energies, 2 runs (9 atoms, 96 k-points): 22 s (bands at 9 k-points) and 24 s (bands at 8 k-points) on 4 vCPUs (Intel Xeon).", "Gaussian-process model of a hybrid's correction to the bands, 3 runs: 1 to 2 s each on 4 vCPUs (AMD EPYC), summing to 4 s.", "HSE06+SOC single point with band energies, 2 runs (9 atoms, 45 k-points, light settings): 2.8 min (bands at 16 k-points) and 3.1 min (bands at 21 k-points) on 16 vCPUs (Intel Xeon).", "HSE06+SOC single point with band energies (9 atoms, 45 k-points, bands at 92 k-points, light settings): 8.4 min on 16 vCPUs (Intel Xeon).", "BoltzTraP2, band interpolation and Boltzmann transport, 2 runs (9 atoms, 32 bands): 57 s (92 irreducible k-points) and 79 s (52 irreducible k-points) on 4 vCPUs (Intel Xeon).", "BoltzTraP2, band interpolation and search for valleys (9 atoms, 32 bands, 52 irreducible k-points): 2 s on 4 vCPUs (Intel Xeon).", "Together these used 4.2 vCPU-hours."]}}